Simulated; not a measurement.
{"formula": "SrSnSe2", "space_group": "Cm", "property": "Seebeck coefficient against doping and temperature", "of": {"carriers": "holes"}, "method": {"name": "Boltzmann equation at a constant relaxation time, on HSE06's bands with spin–orbit coupling, as our own script fitted them to its levels and r²SCAN's", "program": "The DFT code and BoltzTraP2 26.3.1", "known_error": "In our tests on 16 doped crystals with gaps under 1 eV in r²SCAN, it missed 66 measured coefficients by 20 μV/K in the median, and nine in ten by under 70."}, "notes": ["Each mass is that of one parabolic band with as many holes and the same conductivity or Seebeck coefficient. Those are of the holes alone, and count the undoped crystal's own among them.", "The values without an axis are for grains of all orientations side by side. In so low a symmetry the axes are the conductivity's principal ones, which are found anew at each doping and temperature.", "While one sign of carrier conducts, the coefficient depends on how the relaxation time changes with energy, and not on its length. The second set of values has scattering in proportion to the density of states, which in doped crystals missed measurements by more, nearly always falling short, and sometimes had the wrong sign.", "Doping only moves the Fermi level in the static crystal's bands, which is crude at 10²¹ per cm³. Phonon drag and polarons are left out, and whether the crystal can be so doped or so heated isn't calculated."], "caution": "Some of these results are doubtful; see the notes after them.", "structure": {"cell": {"a": 6.189, "b": 6.137, "c": 6.192, "beta": 89.62}, "sites": [["Sr", "2a", 0, 0, 0], ["Sn", "2a", 0.4827, 0, 0.5201], ["Se", "2a", 0.0305, 0, 0.5023], ["Se", "2a", 0.4986, 0, 0.9703]], "relaxed_in": "r²SCAN+rVV10", "starting_structure": "a calculated one from the Alexandria database"}, "values": {"net_doping_per_cm3": [1e+18, 1e+19, 1e+20, 1e+21], "seebeck_coefficient_microvolt_per_K": {"300 K": [308, 132, 45, null], "600 K": [406, 220, 99, null], "900 K": [324, 293, 156, null]}, "seebeck_coefficient_with_scattering_by_density_of_states_microvolt_per_K": {"300 K": [262, 85, 5, null], "600 K": [340, 151, 19, null], "900 K": [299, 200, 45, null]}, "seebeck_coefficient_by_axis_microvolt_per_K": {"best conducting": {"300 K": [310, 133, 49, null], "600 K": [409, 224, 108, null], "900 K": [298, 303, 167, null]}, "second": {"300 K": [302, 127, 40, null], "600 K": [397, 210, 87, null], "900 K": [352, 278, 142, null]}, "third": {"300 K": [313, 135, 44, null], "600 K": [409, 222, 95, null], "900 K": [346, 292, 147, null]}}, "conductivity_over_relaxation_time_1e18_per_ohm_m_s": {"300 K": [0.17, 1.7, 12, null], "600 K": [0.15, 1.5, 12, null], "900 K": [0.19, 1.3, 11, null]}, "conductivity_over_relaxation_time_by_axis_1e18_per_ohm_m_s": {"best conducting": {"300 K": [0.23, 2.2, 18, null], "600 K": [0.21, 2.1, 17, null], "900 K": [0.27, 1.9, 16, null]}, "second": {"300 K": [0.16, 1.5, 9.9, null], "600 K": [0.14, 1.3, 9.3, null], "900 K": [0.15, 1.1, 8.5, null]}, "third": {"300 K": [0.12, 1.2, 9.0, null], "600 K": [0.11, 1.1, 8.5, null], "900 K": [0.13, 0.96, 7.9, null]}}, "undoped_seebeck_coefficient_microvolt_per_K": {"300 K": 82, "600 K": 25, "900 K": 4}, "undoped_seebeck_coefficient_with_scattering_by_density_of_states_microvolt_per_K": {"300 K": 400, "600 K": 194, "900 K": 110}, "undoped_seebeck_coefficient_by_axis_microvolt_per_K": {"best conducting": {"300 K": -130, "600 K": -78, "900 K": -59}, "second": {"300 K": 149, "600 K": -12, "900 K": -42}, "third": {"300 K": 532, "600 K": 343, "900 K": 247}}, "undoped_conductivity_over_relaxation_time_1e18_per_ohm_m_s": {"300 K": 9.1e-06, "600 K": 0.0094, "900 K": 0.13}, "undoped_conductivity_over_relaxation_time_by_axis_1e18_per_ohm_m_s": {"best conducting": {"300 K": 1.5e-05, "600 K": 0.015, "900 K": 0.2}, "second": {"300 K": 6.9e-06, "600 K": 0.0075, "900 K": 0.1}, "third": {"300 K": 5.8e-06, "600 K": 0.0057, "900 K": 0.072}}, "undoped_carriers_of_each_sign_per_cm3": {"300 K": 29000000000000.0, "600 K": 3.2e+16, "900 K": 4.8e+17}, "fermi_level_below_the_valence_band_top_eV": {"300 K": [-0.03, 0.06, 0.26, null], "600 K": [-0.11, 0.02, 0.24, null], "900 K": [-0.22, -0.04, 0.2, null]}, "conductivity_mass_in_electron_masses": {"300 K": [0.17, 0.17, 0.23, null], "600 K": [0.18, 0.19, 0.24, null], "900 K": [0.21, 0.21, 0.26, null]}, "seebeck_mass_in_electron_masses": {"300 K": [0.23, 0.24, 0.33, null], "600 K": [0.25, 0.26, 0.38, null], "900 K": [0.32, 0.33, 0.46, null]}, "highest_power_factor_over_relaxation_time_1e10_W_per_m_K2_s": {"300 K": 9.9, "600 K": 30, "900 K": 52}, "doping_at_that_power_factor_per_cm3": {"300 K": 5e+20, "600 K": 6e+20, "900 K": 7e+20}, "seebeck_coefficient_at_that_power_factor_microvolt_per_K": {"300 K": 45, "600 K": 75, "900 K": 97}, "with_a_coefficient_of_at_least_100_microvolt_per_K": {"highest_power_factor_over_relaxation_time_1e10_W_per_m_K2_s": {"300 K": 2.9, "600 K": 11, "900 K": 52}, "doping_at_that_power_factor_per_cm3": {"300 K": 1e+19, "600 K": 1e+20, "900 K": 6e+20}, "seebeck_coefficient_at_that_power_factor_microvolt_per_K": {"300 K": 127, "600 K": 100, "900 K": 100}}, "gap_of_these_bands_eV": 0.62}, "ground_state": {"method": "r²SCAN+rVV10", "program": "dft", "energy_above_hull_meV_per_atom": 18, "magnetic_order": "none"}, "notes_on_the_results": {"notes": ["The bands are r²SCAN's, corrected by a fit to HSE06's own levels at 62 k-points. Near the edges the fit misses a point that is left out of it by about 2 meV, on average.", "The bands have a gap of 0.62 eV.", "Within 0.3 eV of their top, the valence bands have maxima at the zone-boundary point k = (0.5, 0.5, 0.5) (2 valleys). Here k is in the reciprocal axes of the conventional cell. Valleys with a barrier of under 15 meV between them count as one. Where two bands cross, the interpolation can make the crossing look like a valley.", "The sums count the calculated bands' states within 1.2 eV of the band edges, with BoltzTraP2's limit on the Fermi function's argument (fd._FD_XMAX) set to 60. For the second set, our script finds the mean squared velocity at each energy in bins of 0.005 meV, on up to eight randomly shifted k-meshes.", "BoltzTraP2 interpolated the bands from 459 k-points that symmetry leaves distinct, and misses further points near the edges by about 2 meV. As a check, the sums were repeated with those further points in the interpolation, with other random shifts. That changes the given tables of Seebeck coefficients and conductivities by 8% or less, with a coefficient's size taken as at least 86 μV/K and at most 500.", "The undoped crystal's own electrons and holes change the coefficient by 10 μV/K or more up to 10¹⁸ per cm³ at 900 K, and the second set's often at heavier doping and lower temperature too. Those values hang on the gap, and on giving electrons and holes the same relaxation time.", "The undoped values hang on the gap, and the coefficient above all on the assumption that electrons and holes have the same relaxation time. At 300 and 600 K they hold only for a perfect crystal, since a real one's defects can outnumber so few carriers.", "A null Seebeck coefficient at one doping is where the Fermi level would lie over 0.5 eV beyond the gap, which wasn't calculated.", "The highest power factor is sought among the dopings of 10¹⁷ to 10²¹ per cm³ that give the coefficient the carriers' own sign, and leave the Fermi level within 0.5 eV of the gap. At 600 K it is still rising at one of those limits. At 300, 600 and 900 K its coefficient is under 100 μV/K in size, so the carriers' own conduction of heat would leave a poor thermoelectric.", "The remaining notes are on the crystal's structure and ground state.", "At its size, the gap in r²SCAN+rVV10 is typically 20 to 40% too narrow, by our tests, and can be under half the real one."]}, "run_times": {"this_property": ["r²SCAN single point, 2 runs (4 atoms): 5 s (72 k-points) and 12 s (300 k-points) on 4 vCPUs (AMD EPYC).", "r²SCAN single point with band energies, 2 runs (4 atoms, 192 k-points): 8 s (bands at 7 k-points) and 16 s (bands at 242 k-points) on 4 vCPUs (AMD EPYC).", "r²SCAN+SOC single point with band energies, 5 runs (4 atoms, 150 k-points): from 11 s (bands at 24 k-points) to 18 s (bands at 186 k-points) on 16 vCPUs (AMD EPYC), summing to 79 s.", "r²SCAN+SOC single point with band energies (4 atoms, 150 k-points, bands at 4 k-points): 19 s on 4 vCPUs (AMD EPYC).", "Gaussian-process model of a hybrid's correction to the bands, 3 runs: 2 s each on 4 vCPUs (AMD EPYC), summing to 6 s.", "HSE06+SOC single point with band energies, 2 runs (4 atoms, 75 k-points, light settings): 58 s (bands at 17 k-points) and 64 s (bands at 21 k-points) on 16 vCPUs (AMD EPYC).", "BoltzTraP2, band interpolation and Boltzmann transport, 2 runs (4 atoms, 6 bands): 59 s (459 irreducible k-points) and 62 s (483 irreducible k-points) on 4 vCPUs (AMD EPYC).", "BoltzTraP2, band interpolation and search for valleys (4 atoms, 6 bands, 459 irreducible k-points): 35 s on 4 vCPUs (AMD EPYC).", "Together these used 68 vCPU-minutes."]}}